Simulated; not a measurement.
{"formula": "Sr3(PO4)2", "space_group": "R-3m", "property": "the elastic constants, and the bulk, shear and Young's moduli", "method": {"name": "small strains, starting from the crystal as relaxed in revPBE", "program": "our DFT code", "run_in": "revPBE", "as_run": ["Our DFT code strained the relaxed crystal, in revPBE."], "in_general": "The cell is strained slightly along each independent direction, its atoms are relaxed, and the elastic constants are read from the stresses, in the ground state's own method and magnetic order. The moduli are Hill's means for a dense polycrystal at 0 K. They say how a perfect crystal gives at first, and nothing of when it yields or breaks. Our DFT code, VASP or ABINIT gives the forces and stresses, and our own scripts fit the constants to them. Outside our DFT code they also relax the atoms, and they correct VASP's stress for its cutoff."}, "notes": ["Our DFT code strained the relaxed crystal, in revPBE."], "values": {"bulk_modulus_in_GPa": 68, "shear_modulus_in_GPa": 28, "Young's_modulus_in_GPa": 73}, "structure": {"cell": {"a": 5.52, "c": 20.273}, "sites": [["Sr", "3a", 0, 0, 0], ["Sr", "6c", 0, 0, 0.2091], ["P", "6c", 0, 0, 0.4062], ["O", "6c", 0, 0, 0.3297], ["O", "18h", 0.1548, 0.8452, 0.5678]], "relaxed_in": "revPBE", "starting_structure": "a measured one from the Crystallography Open Database"}, "notes_on_the_results": {"notes": ["Elastic constants in GPa (atoms relaxed under strains of about 1%, x along a and y in the plane of a and b): C₁₁ = 115, C₁₂ = 56.5, C₁₃ = 34.6, C₃₃ = 132, C₄₄ = 25.5, C₁₄ = −12.8.", "A polycrystal, by Hill's mean: bulk modulus 68.1 GPa, shear modulus 27.8 GPa, Young's modulus 73.3 GPa, Poisson's ratio 0.32."]}, "run_times": {"this_calculation": ["Our DFT code, revPBE relaxation in a fixed cell for the elastic constants, 4 runs (13 atoms, 128 k-points, 5 steps): 7 to 12 s each on 16 vCPUs, summing to 39 s.", "Our DFT code, revPBE relaxation in a fixed cell for the elastic constants (13 atoms, 128 k-points, 2 steps): 7 s on 4 vCPUs (AMD EPYC).", "Together these used 11 vCPU-minutes."]}}